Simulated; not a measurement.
{"series": "F atoms through openings in monolayer h-BN", "what_changes": "the opening", "about": "These values are gathered from the members' own records, and the series may have further members that aren't given here. A pair of members is compared in the methods that have both. The methods disagree on it if two put it in opposite orders, each by more than any stated margin, and it's otherwise too close to tell if one is within that margin. Signs are counted likewise. A percentage is null where the mean size is within the margin. Agreement between methods doesn't show that they're right.", "quantities": [{"quantity": "the barrier for one neutral atom to pass through, from where it lands on the upper face (0 where it falls into the opening; a low one can hide a deep trap, as it leaves out the energy to get away), in eV", "methods_and_checks": ["Plane-wave PAW DFT in VASP 6.6.1, on a neutral, free-standing sheet. r²SCAN+rVV10 (in TaS₂ and NbS₂, rev-vdW-DF2) relaxed the minima and paths, which the learned potential PET-MAD-S 1.6 proposed, and the other functionals are single points at its structures. Energies are static, with no zero-point terms. This kind missed its only measured barrier: r²SCAN+rVV10 gives 4.2 eV for H through flat graphene, four times the 1.0 eV that one lab infers for it (Sun et al., arXiv:1912.09220), perhaps of another process. H's binding to graphene is within 3% of a value inferred from its lifetime on graphite, and Si's bond in graphene's vacancy within 4% of its imaged length. Six of seven observed sites or moments are right. The exception is H on h-BN, which is seen on B in a thin film, and here rests unbonded. Nothing is checked for the chalcogenides, or for a barrier at a defect. The search can miss a lower path or minimum. Two random cases that were searched again, harder and from another seed, gave the same within 1 meV, which is too few to say how often. The cell's size is still untested for atoms. The other functionals are at the main one's lattice constant, so part of their spread is strain. In graphene and h-BN, RPBE gains about 0.8 eV for each Å by which the sheet's bonds lengthen in all, which can be most of a low barrier, and rev-vdW-DF2 a third of that. "], "members": [{"member": "a 21.8° tilt boundary of pentagons and heptagons, with B–B bonds", "r²SCAN+rVV10": 3.33, "HSE06+D3(BJ)": 3.4, "rev-vdW-DF2": 3.32, "RPBE+D3(0)": 3.49}, {"member": "a 21.8° tilt boundary of pentagons and heptagons, with N–N bonds", "note": "In r²SCAN+rVV10 the top lies 1.1 eV over the free atom, so a landed atom leaves the sheet more easily than it passes, unless leaving has as high a barrier, which wasn't calculated.", "r²SCAN+rVV10": 4.04, "HSE06+D3(BJ)": 4.22, "rev-vdW-DF2": 4.08, "RPBE+D3(0)": 4.01}, {"member": "a Stone–Wales defect", "note": "In the atom's deepest minimum the rotated bond has turned back, so the defect is gone, which gains the sheet alone 7.1 eV in r²SCAN+rVV10. So no binding energy is given.", "r²SCAN+rVV10": 3.49, "HSE06+D3(BJ)": 3.53, "rev-vdW-DF2": 3.45, "RPBE+D3(0)": 3.64}, {"member": "no defect", "note": "In r²SCAN+rVV10 the top lies 3.7 eV over the free atom, so a landed atom leaves the sheet more easily than it passes, unless leaving has as high a barrier, which wasn't calculated.", "r²SCAN+rVV10": 5.32, "HSE06+D3(BJ)": 5.2, "rev-vdW-DF2": 5.49, "RPBE+D3(0)": 5.37}, {"member": "a single B vacancy", "note": "In r²SCAN+rVV10 the top lies 2.0 eV under the free atom, so the barrier and any rate are only those of moving between two bound sites, and not of getting free. In r²SCAN+rVV10 the opening holds the atom 1.3 eV more tightly than the perfect sheet's face does, so getting away costs more than passing.", "r²SCAN+rVV10": 0.93, "HSE06+D3(BJ)": 0.93, "rev-vdW-DF2": 0.96, "RPBE+D3(0)": 1.07}, {"member": "a single B vacancy whose 3 rim atoms are replaced by O", "r²SCAN+rVV10": 1.77, "HSE06+D3(BJ)": 1.55, "rev-vdW-DF2": 1.91, "RPBE+D3(0)": 1.68}, {"member": "a single N vacancy", "note": "In r²SCAN+rVV10 the top lies 3.2 eV under the free atom, so the barrier and any rate are only those of moving between two bound sites, and not of getting free. In r²SCAN+rVV10 the opening holds the atom 5.0 eV more tightly than the perfect sheet's face does, so getting away costs more than passing.", "r²SCAN+rVV10": 3.39, "HSE06+D3(BJ)": 3.62, "rev-vdW-DF2": 3.68, "RPBE+D3(0)": 3.85}, {"member": "a divacancy", "note": "From above the atom relaxes as far as it does from below, so no barrier was found on the way in. What holds it back is the depth of its minimum. In r²SCAN+rVV10 the opening holds the atom 5.2 eV more tightly than the perfect sheet's face does, so getting away costs more than passing.", "r²SCAN+rVV10": 0.0}, {"member": "a four-atom hole (one B and its three neighbours)", "note": "There is no barrier to give, as no path gave a reliable top. The roughly relaxed images of a path with no reliable top rise to about 0.3 eV over the upper landing, in r²SCAN+rVV10 on the quicker settings, though they may have skipped a higher point, or lie over a lower way."}, {"member": "a four-atom hole (one N and its three neighbours)", "note": "In r²SCAN+rVV10 the top lies 3.1 eV under the free atom, so the barrier and any rate are only those of moving between two bound sites, and not of getting free. In r²SCAN+rVV10 the opening holds the atom 2.0 eV more tightly than the perfect sheet's face does, so getting away costs more than passing. 1 of the proposed minima didn't relax in DFT, and could be lower. At the top the sheet's bonds are 0.48 Å shorter in all than at the landing. By a fit across our cases, that alone raises RPBE+D3(0)'s value by about 0.4 eV, as the sheet isn't at its own lattice constant, so the spread here isn't that of the fully relaxed methods.", "r²SCAN+rVV10": 0.51, "HSE06+D3(BJ)": 0.66, "rev-vdW-DF2": 0.64, "RPBE+D3(0)": 0.79}, {"member": "a four-atom hole (one N and its three neighbours) whose 6 rim atoms are replaced by O", "note": "At the top the sheet's bonds are 0.34 Å shorter in all than at the landing. By a fit across our cases, that alone raises RPBE+D3(0)'s value by about 0.3 eV, as the sheet isn't at its own lattice constant, so the spread here isn't that of the fully relaxed methods.", "r²SCAN+rVV10": 1.7, "HSE06+D3(BJ)": 1.49, "rev-vdW-DF2": 1.99, "RPBE+D3(0)": 1.9}, {"member": "a four-atom hole (one N and its three neighbours) whose 6 rim atoms each carry one H", "note": "The top lies outside the sheet, so the barrier is that of getting off the landing, and not the opening's own. The atom passes that with no covalent bond, and its highest image there lies at about -1.86 eV from the free atom, in r²SCAN+rVV10 on the quicker settings. Another proposed path gave no reliable top, and could be lower. At the top the sheet's bonds are 0.21 Å shorter in all than at the landing. By a fit across our cases, that alone raises RPBE+D3(0)'s value by about 0.2 eV, as the sheet isn't at its own lattice constant, so the spread here isn't that of the fully relaxed methods.", "r²SCAN+rVV10": 0.66, "HSE06+D3(BJ)": 0.62, "rev-vdW-DF2": 0.72, "RPBE+D3(0)": 0.68}, {"member": "a six-atom hole (one ring)", "note": "In r²SCAN+rVV10 no hump of the path rises 0.02 eV over its highest minimum, so that minimum is given as its top. In r²SCAN+rVV10 the top lies 5.6 eV under the free atom, so the barrier and any rate are only those of moving between two bound sites, and not of getting free. In r²SCAN+rVV10 the opening holds the atom 3.9 eV more tightly than the perfect sheet's face does, so getting away costs more than passing.", "r²SCAN+rVV10": 0.0, "HSE06+D3(BJ)": 0.0, "rev-vdW-DF2": 0.0, "RPBE+D3(0)": 0.0}, {"member": "a six-atom hole (one ring) whose 6 rim atoms each carry one H", "note": "There is no barrier to give, as no path gave a reliable top."}], "agreement": {"margin": 0.1, "all methods": {"on_each_member's_sign": {"agree": 10, "disagree": 0, "too_close_to_tell": 1}, "on_each_pair's_order": {"agree": 51, "disagree": 1, "too_close_to_tell": 3}}, "HSE06+D3(BJ) against r²SCAN+rVV10": {"on_each_member's_sign": {"agree": 10, "disagree": 0, "too_close_to_tell": 1}, "on_each_pair's_order": {"agree": 51, "disagree": 0, "too_close_to_tell": 4}, "mean_difference": 0.00727, "mean_absolute_difference_as_percent_of_the_mean_size": 5.0, "mean_absolute_difference_in_changes_between_members_as_percent_of_their_mean_size": 8.8}, "rev-vdW-DF2 against r²SCAN+rVV10": {"on_each_member's_sign": {"agree": 10, "disagree": 0, "too_close_to_tell": 1}, "on_each_pair's_order": {"agree": 51, "disagree": 0, "too_close_to_tell": 4}, "mean_difference": 0.1, "mean_absolute_difference_as_percent_of_the_mean_size": 4.8, "mean_absolute_difference_in_changes_between_members_as_percent_of_their_mean_size": 6.6}, "RPBE+D3(0) against r²SCAN+rVV10": {"on_each_member's_sign": {"agree": 10, "disagree": 0, "too_close_to_tell": 1}, "on_each_pair's_order": {"agree": 51, "disagree": 1, "too_close_to_tell": 3}, "mean_difference": 0.122, "mean_absolute_difference_as_percent_of_the_mean_size": 6.3, "mean_absolute_difference_in_changes_between_members_as_percent_of_their_mean_size": 8.9}}}, {"quantity": "the atom's binding energy in the deepest minimum that was found at the opening with the sheet's atoms in their places, from the free atom (positive where it binds), in eV", "methods_and_checks": ["Plane-wave PAW DFT in VASP 6.6.1, on a neutral, free-standing sheet. r²SCAN+rVV10 (in TaS₂ and NbS₂, rev-vdW-DF2) relaxed the minima and paths, which the learned potential PET-MAD-S 1.6 proposed, and the other functionals are single points at its structures. Energies are static, with no zero-point terms. This kind missed its only measured barrier: r²SCAN+rVV10 gives 4.2 eV for H through flat graphene, four times the 1.0 eV that one lab infers for it (Sun et al., arXiv:1912.09220), perhaps of another process. H's binding to graphene is within 3% of a value inferred from its lifetime on graphite, and Si's bond in graphene's vacancy within 4% of its imaged length. Six of seven observed sites or moments are right. The exception is H on h-BN, which is seen on B in a thin film, and here rests unbonded. Nothing is checked for the chalcogenides, or for a barrier at a defect. The search can miss a lower path or minimum. Two random cases that were searched again, harder and from another seed, gave the same within 1 meV, which is too few to say how often. The cell's size is still untested for atoms. The other functionals are at the main one's lattice constant, so part of their spread is strain. In graphene and h-BN, RPBE gains about 0.8 eV for each Å by which the sheet's bonds lengthen in all, which can be most of a low barrier, and rev-vdW-DF2 a third of that. "], "members": [{"member": "a 21.8° tilt boundary of pentagons and heptagons, with B–B bonds", "r²SCAN+rVV10": 3.38, "HSE06+D3(BJ)": 3.11, "rev-vdW-DF2": 3.51, "RPBE+D3(0)": 3.23}, {"member": "a 21.8° tilt boundary of pentagons and heptagons, with N–N bonds", "r²SCAN+rVV10": 3.15, "HSE06+D3(BJ)": 2.91, "rev-vdW-DF2": 3.39, "RPBE+D3(0)": 3.17}, {"member": "no defect", "r²SCAN+rVV10": 1.63, "HSE06+D3(BJ)": 1.09, "rev-vdW-DF2": 2.08, "RPBE+D3(0)": 1.8}, {"member": "a single B vacancy", "note": "In r²SCAN+rVV10 a minimum with an atom of the sheet out of its place lies 1.27 eV deeper.", "r²SCAN+rVV10": 2.89, "HSE06+D3(BJ)": 2.85, "rev-vdW-DF2": 3.24, "RPBE+D3(0)": 2.91}, {"member": "a single B vacancy whose 3 rim atoms are replaced by O", "r²SCAN+rVV10": 1.73, "HSE06+D3(BJ)": 1.23, "rev-vdW-DF2": 2.16, "RPBE+D3(0)": 1.88}, {"member": "a single N vacancy", "r²SCAN+rVV10": 6.62, "HSE06+D3(BJ)": 6.59, "rev-vdW-DF2": 6.76, "RPBE+D3(0)": 6.36}, {"member": "a divacancy", "r²SCAN+rVV10": 6.79, "HSE06+D3(BJ)": 6.62, "rev-vdW-DF2": 6.38, "RPBE+D3(0)": 5.82}, {"member": "a four-atom hole (one B and its three neighbours)", "r²SCAN+rVV10": 4.25, "HSE06+D3(BJ)": 4.05, "rev-vdW-DF2": 4.14, "RPBE+D3(0)": 3.76}, {"member": "a four-atom hole (one N and its three neighbours)", "note": "1 of the proposed minima didn't relax in DFT, and could be lower.", "r²SCAN+rVV10": 3.62, "HSE06+D3(BJ)": 3.49, "rev-vdW-DF2": 3.52, "RPBE+D3(0)": 3.18}, {"member": "a four-atom hole (one N and its three neighbours) whose 6 rim atoms are replaced by O", "r²SCAN+rVV10": 1.83, "HSE06+D3(BJ)": 1.38, "rev-vdW-DF2": 2.19, "RPBE+D3(0)": 1.91}, {"member": "a four-atom hole (one N and its three neighbours) whose 6 rim atoms each carry one H", "note": "Another proposed path gave no reliable top, and could be lower.", "r²SCAN+rVV10": 2.05, "HSE06+D3(BJ)": 1.63, "rev-vdW-DF2": 2.41, "RPBE+D3(0)": 2.11}, {"member": "a six-atom hole (one ring)", "r²SCAN+rVV10": 5.57, "HSE06+D3(BJ)": 5.17, "rev-vdW-DF2": 5.77, "RPBE+D3(0)": 5.39}, {"member": "a six-atom hole (one ring) whose 6 rim atoms each carry one H", "r²SCAN+rVV10": 2.65, "HSE06+D3(BJ)": 2.33, "rev-vdW-DF2": 2.87, "RPBE+D3(0)": 2.54}], "agreement": {"margin": 0.1, "all methods": {"on_each_member's_sign": {"agree": 13, "disagree": 0}, "on_each_pair's_order": {"agree": 71, "disagree": 1, "too_close_to_tell": 6}}, "HSE06+D3(BJ) against r²SCAN+rVV10": {"on_each_member's_sign": {"agree": 13, "disagree": 0}, "on_each_pair's_order": {"agree": 74, "disagree": 0, "too_close_to_tell": 4}, "mean_difference": -0.285, "mean_absolute_difference_as_percent_of_the_mean_size": 8.0, "mean_absolute_difference_in_changes_between_members_as_percent_of_their_mean_size": 9.9}, "rev-vdW-DF2 against r²SCAN+rVV10": {"on_each_member's_sign": {"agree": 13, "disagree": 0}, "on_each_pair's_order": {"agree": 74, "disagree": 1, "too_close_to_tell": 3}, "mean_difference": 0.174, "mean_absolute_difference_as_percent_of_the_mean_size": 7.6, "mean_absolute_difference_in_changes_between_members_as_percent_of_their_mean_size": 13.7}, "RPBE+D3(0) against r²SCAN+rVV10": {"on_each_member's_sign": {"agree": 13, "disagree": 0}, "on_each_pair's_order": {"agree": 72, "disagree": 1, "too_close_to_tell": 5}, "mean_difference": -0.162, "mean_absolute_difference_as_percent_of_the_mean_size": 6.7, "mean_absolute_difference_in_changes_between_members_as_percent_of_their_mean_size": 17.2}}}]}